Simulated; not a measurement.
{"formula": "CaCuO2", "space_group": "P4/mmm", "property": "refractive index and optical absorption", "method": {"name": "r²SCAN by independent particles, moved to HSE06's gap, without excitons, local fields, phonons or spin–orbit coupling", "program": "dft", "known_error": "We have no test on magnets, and in our tests on 54 other crystals with direct gaps over 1.2 eV, it missed the refractive index measured below the gap by 3% on average."}, "notes": ["The onsets share the error of HSE06's gap. In our tests on nine magnetic oxides of copper, HSE06's gap was always wider than the measured one, by 1.4 eV on average.", "The remaining notes are on the crystal's structure and ground state.", "r²SCAN can choose the wrong magnetic order, or give one to a crystal that really has none."], "caution": "Some of these results are doubtful; see the notes after them.", "values": {"refractive_index_at_long_wavelengths": 2.46, "electronic_permittivity": 6.07, "refractive_index_at_589_nm": 2.75, "refractive_index_at_589_nm_by_polarisation": {"across c": 3.06, "along c": 1.98}, "birefringence_at_long_wavelengths": 0.755, "birefringence_at_589_nm": 1.081, "abbe_number": null, "onset_of_direct_absorption_at_1_per_μm_eV": 3.23, "onset_above_band_gap_eV": 0.86, "onset_of_direct_absorption_at_10_per_μm_eV": 3.26, "direct_absorption_at_589_nm_per_μm": 0, "efficiency_of_an_ideal_solar_cell_0.5_μm_thick_by_direct_absorption_percent": 1.9}, "structure": {"cell": {"a": 3.837, "c": 3.162}, "sites": [["Ca", "1a", 0, 0, 0], ["Cu", "1d", 0.5, 0.5, 0.5], ["O", "2e", 0, 0.5, 0.5]], "relaxed_in": "r²SCAN", "starting_structure": "a guess, made by putting other elements into another crystal's structure, and relaxing or resizing it with learned potentials"}, "ground_state": {"method": "r²SCAN", "program": "dft", "energy_above_hull_meV_per_atom": 8, "magnetic_order": "antiferromagnetic"}, "notes_on_the_results": {"notes": ["Every transition is moved up by 2.06 eV, which makes the least direct gap 3.08 eV, as in HSE06. The band gap in HSE06 is 2.37 eV, and without phonons nothing is absorbed between the two.", "The transition across r²SCAN's least direct gap is forbidden or nearly so: its Kane energy 2|p|²/m is under 0.01 eV. The first transition at that point whose mean Kane energy is 1 eV or more lies 3.03 eV higher.", "The polarisations' onsets lie close together: their spread, from where one reaches 1 per μm to where all do, is 0.06 eV.", "Up to 10 eV, the mean ε₂, smoothed, has peaks of 27 at 3.4 eV and 3.3 at 6.5 eV.", "The mean index rises by 0.3264 from 656 to 486 nm, for an Abbe number of 5.4, which doesn't count, since with phonons the crystal would absorb some of that light across its indirect gap.", "Sunlight (AM1.5G) offers 7.9 mA/cm² above the band gap of 2.37 eV, of which a film 500 nm thick on a mirror, with no reflection at its front, absorbs 1.0 by direct transitions. With only the radiative loss of a perfect absorber with that gap, a film's efficiency would be 1.9%. With so indirect a gap a real film also absorbs with a phonon's help, as silicon does, and could be far more efficient. That is as uncertain as the absorption near the edge.", "The shift exceeds the gap that it corrects, so the strength of the absorption near the edge is uncertain. Where that absorption is strong, the index is uncertain too, even at long wavelengths. In a magnet one shift for all transitions is crude, and those within an ion's own shell, which colour many such crystals, are missing.", "The remaining notes are on the crystal's structure and ground state.", "The crystal's relaxation began in space group Cmme with 8 atoms in the primitive cell, and ended within 0.03 Å of the higher symmetry of space group P4/mmm.", "Learned potentials relaxed some other structures of this formula and put them higher, and DFT didn't calculate them, so one may still be lower.", "Without a U, the gap in r²SCAN of a compound with moments on an open d shell can be several times too narrow."]}, "run_times": {"this_property": ["HSE06 single point with band energies (8 atoms, 5×5×5 k-mesh, bands at 5 k-points, spin-polarised): 27 s on 16 vCPUs (AMD EPYC).", "r²SCAN single point with independent-particle optics, 2 runs (8 atoms, 384 k-points, spin-polarised): 19 s (1 k-point for the optics, 21 empty bands) and 6.5 min (32 empty bands) on 4 vCPUs (AMD EPYC).", "Together these used 35 vCPU-minutes."]}}